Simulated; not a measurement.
{"step": "Ru(cymene)(chd)* → Ru(cyclo[C(CH(CH2)(CH3))CHCHC(CH3)CHCH])(chd)* + H*", "covered_by": "O*, 10 in the cell, or 5.9 a nm²", "abbreviations": {"cymene": "p-cymene, C10H14", "chd": "1,3-cyclohexadiene, C6H8"}, "face": "Ru(10-15)", "about": "Part of a network of reactions for the thermal atomic layer deposition of Ru on itself. The slab was cut from the crystal at rev-vdW-DF2's lattice (a = 2.711, c = 4.276 Å), and is 7.2 Å thick, with its lowest 50% of atoms held. It has narrow (0001) terraces, between steps of both close-packed sorts. In rev-vdW-DF2's tests of this slab with Cl, CO and an adatom, a finer k-mesh than the energies' moved an energy of adsorption by up to 0.01 eV (0.6%), a wider cell (where the site was the same) by 0.01 eV (0.6%), and more held layers by 0.13 eV (7.0%), where the percentages are of those energies' mean size.", "method": "Plane-wave PAW DFT in our DFT code. rev-vdW-DF2 made the structures and vibrations, from starts that learned potentials proposed, and r²SCAN+rVV10, optB88-vdW and RPBE are single points on those structures. optB88-vdW is close kin to rev-vdW-DF2, so their agreement shows little. RPBE has no dispersion, so it binds large fragments too weakly, to the slab and to each other. A star marks what is adsorbed. Energies are electronic, with no zero-point energy unless they say so. PET-MAD ran with D3 dispersion. The slab is Ru100, with its lowest 50 atoms held, in a cell of 1.69 nm² by 25 Å, with a dipole correction. Its k-mesh is 2×2 shifted for structures and 2×2 shifted for energies, which are extrapolated from a Gaussian smearing of 0.2 eV. Each energy had a search for lower electronic states. rev-vdW-DF2's also tested for a magnet, and the other methods have spin only where it found one. In a bond or a structure the slab's atoms are marked (s) and the layer's (l), and z is from the slab's highest atom under the layer alone. Atoms count as bonded within 1.22 times the sum of their covalent radii plus 0.1 Å, and hollows of different stacking aren't told apart. Wavenumbers are with the slab held still, so by the reduced mass the stretch of a bond to one of its atoms is too low, by up to about half where that atom is much the lighter. The layer is held still too, so the stretch of a heavy atom's bond to one of its light atoms can be several times too low. The layer's copies are spectators, and whatever the equation names is added to them. Every structure has that same count, which stay whole on the slab but are arranged anew, and its energy is taken against the layer alone, as its own search arranged it, which needn't be the lowest way. What is added can squeeze the spectators into the rest of a small cell, which can cost more than on a wide face at this coverage. Only a metal atom that is added, bare or in a complex, may bond to spectators, and not if one of its ligands is their like. Any other bond to one counts as another species, and so as another step. Whether such a layer would form, or last at a process's temperature, isn't tested here. Each reactant and product is at its lowest found, in a cell of its own with the whole layer. But Ru(cymene)(chd)* was sought by landing the free molecule, so a lower form may lie behind a barrier. A path may pass through such a form, and the values still count from the given one.", "the_layer_alone_in_rev-vdW-DF2": {"copies_by_their_bonds": {"O to 3 Ru": 8, "O to 2 Ru": 2}}, "search": "The learned potential PET-MAD began 18 scans and 40 guesses with the bonds half made, tried tops in 64 further arrangements of the spectators, and refined the lowest. A further search put DFT's top on the clean face among the spectators. Another search began from a low pose of Ru(cymene)(chd)* that DFT had relaxed. DFT tried only the lowest few paths, and a lower one may exist. Moves between sites, of the spectators too, are taken to be faster than the step.", "known_errors": ["Against 15 barriers of small molecules on Ru, Rh, Ir and NiAl, derived from measurements (three are those of functionals that match molecular beams, one of them RPBE), the mean absolute error was 0.41 eV (46% of the mean size) in rev-vdW-DF2, 0.50 (55%) in r²SCAN+rVV10, 0.35 (39%) in optB88-vdW and 0.16 (18%) in RPBE. On average rev-vdW-DF2 put the 7 from the gas 0.56 eV (77%) too low, the 5 splittings on the surface 0.29 eV (31%) too low and the 3 recombinations 0.28 eV (22%) too high. In rev-vdW-DF2, 29 differences between them of over 0.2 eV (0.87 on average) were 58% off, and 86% had the right sign. So rev-vdW-DF2 missed our pass mark (0.2 eV and 25%, with differences under 50% off and 85% right in sign). RPBE met it. Trends between faces are barely tested. No measured case had a halogen, a precursor or a large ligand, or was on Mo or a silicide.", "In all 26 whole reactions that were checked against tabulated enthalpies (of metal halides, carbonyls and RuO₄), all four methods put the way from the gaseous precursor to the film too far uphill, by a mean 1.6 to 1.9 eV a molecule (47% to 57% of the mean size). Their spread doesn't show this error, and how it's shared among the steps is unknown.", "That check is of clean faces. Among spectators only two values were checked, water's binding among O on Ru and CO's barrier to burning among O on Rh (with 0.44 of a layer, against the measured 0.5), and the mean absolute error was 0.18 eV (20% of the mean size) in rev-vdW-DF2, 0.33 (37%) in r²SCAN+rVV10, 0.18 (21%) in optB88-vdW and 0.27 (30%) in RPBE. These are too few for a pass.", "A lower arrangement may exist. A fragment that is no step's reactant has seldom had such a start.", "Of 161 random states and tops on covered faces, a search twice as long from another seed found one lower by over 0.1 eV for 29 (18%), by 1.12 eV at most, and only a higher one for 25. It found one for 1 of the 2 that had none.", "In 14 random cases with no spin in the narrower cells, VASP's r²SCAN+rVV10 gave the saddles' heights over their two ends within 0.008 eV of this program's on average (1.0% of their mean size), and 0.04 eV at worst."], "outcome": "The top is a saddle that was converged on DFT's forces, with a negative curvature along its mode. DFT relaxations from its two sides gave the structures before and after it. Those could stop at 0.05 eV/Å, so either may be a shelf and no true minimum.", "top_above_the_reactants_eV": {"covered": {"rev-vdW-DF2": 0.56, "r²SCAN+rVV10": 0.57, "optB88-vdW": 0.66, "RPBE": 0.77, "range": "0.21 eV, 33% of their mean size (0.10 eV without RPBE)"}, "clean": {"rev-vdW-DF2": 0.7, "r²SCAN+rVV10": 0.65, "optB88-vdW": 0.8, "RPBE": 1.01}}, "top_above_the_free_molecule_eV": {"covered": {"rev-vdW-DF2": -2.65, "r²SCAN+rVV10": -3.19, "optB88-vdW": -2.56, "RPBE": 1.61, "range": "4.80 eV, 192% of their mean size (0.63 eV without RPBE)", "signs": "differ, but only by RPBE's"}, "clean": {"rev-vdW-DF2": -4.97, "r²SCAN+rVV10": -5.75, "optB88-vdW": -4.71, "RPBE": -1.04}}, "rise_of_the_top_from_the_clean_face_eV": {"rev-vdW-DF2": 2.32, "r²SCAN+rVV10": 2.56, "optB88-vdW": 2.15, "RPBE": 2.65, "range": "0.50 eV, 21% of their mean size (0.41 eV without RPBE)", "signs": "agree"}, "entrance": "PET-MAD pressed the molecule through the layer onto the slab and lifted it off in several ways, and DFT relaxed only the highest point of the lowest one or two, with the height of its centre held and springs that keep its bonds from stretching far, which can raise it. A point whose layer then moved by over 0.8 Å is passed over, so the easiest way in may be lower. It lay 3.0 Å from the slab, and at -0.90 eV against the free molecule in rev-vdW-DF2. So no clear barrier over the gas was seen, but the potential may hide one further in.", "rates": {"about": "By transition-state theory, at kT/h over the highest in free energy of the top and the two sides, with no tunnelling, diffusion or count of equivalent paths. Where two fragments meet, a constant is per site, and is to be multiplied by both coverages. The adsorbate's atoms vibrate harmonically on a rigid slab, with imaginary modes and those under 50 cm⁻¹ raised to that, which understates the entropy of what is loosely bound. They leave out the layer's own vibrations and the entropy of its arrangements. The products apart have no energy here, so no rise to them is counted.", "°C": [200, 300, 400], "forward": {"rev-vdW-DF2_zero_point_change_to_the_top_eV": -0.12, "rev-vdW-DF2_prefactor_over_the_top_at_300_°C_per_s": "1.7e+12", "log10_rate_constant_per_s": {"rev-vdW-DF2": [7.5, 8.3, 8.9], "r²SCAN+rVV10": [7.5, 8.3, 8.9], "optB88-vdW": [6.4, 7.5, 8.2], "RPBE": [5.3, 6.5, 7.4], "range": [2.2, 1.8, 1.5], "range_without_RPBE": [1.1, 0.8, 0.7]}}, "from_the_gas": {"about": "Of an ideal gas that is trapped at every collision, and then either leaves or takes this step, on 15 sites a nm². It assumes a free way to where the path begins, which may be a ready hole in the layer, so the real chance may be orders of magnitude lower.", "collisions_per_site_and_s_at_10_Pa": [4500.0, 4100.0, 3800.0], "log10_chance_per_collision_if_the_way_in_is_free": {"rev-vdW-DF2": [0.0, 0.0, 0.0], "r²SCAN+rVV10": [0.0, 0.0, 0.0], "optB88-vdW": [0.0, 0.0, 0.0], "RPBE": [-23.6, -20.9, -18.9], "range": [23.6, 20.9, 18.9], "range_without_RPBE": [0.0, 0.0, 0.0]}}}, "in_rev-vdW-DF2": {"apart": {"Ru(cymene)(chd)*": "Ru to 5 Ru; C to 1 Ru (×8); C to 2 Ru"}, "along_the_path": {"before": {"eV_against_the_top_on_the_structures_mesh": -0.57, "parting_C14–H17_Å": 1.12, "bonded": "Ru to 5 Ru; C to 1 Ru (×8); C to 2 Ru"}, "top": {"eV_against_the_top_on_the_structures_mesh": 0.0, "parting_C14–H17_Å": 1.53, "bonded": "Ru to 5 Ru; C to 1 Ru (×9); H to 2 Ru; C to 2 Ru"}, "after": {"eV_against_the_top_on_the_structures_mesh": -0.29, "parting_C14–H17_Å": 2.44, "bonded": "Ru to 5 Ru; C to 1 Ru (×9); H to 2 Ru; C to 2 Ru"}}, "at_the_top": {"bonds_to_the_slab_Å": {"Ru1–Ru(s)": [2.49, 2.54, 2.58, 2.59, 2.6], "C6–Ru(s)": [2.3], "C7–Ru(s)": [2.27], "C9–Ru(s)": [2.45], "C11–Ru(s)": [2.18], "C14–Ru(s)": [2.25], "H17–Ru(s)": [1.71, 1.97], "C22–Ru(s)": [2.3], "C24–Ru(s)": [2.24], "C26–Ru(s)": [2.38], "C28–Ru(s)": [2.29, 2.51], "C30–Ru(s)": [2.19]}, "own_bonds_Å": {"C2–C6": 1.51, "C6–C7": 1.47, "C7–C9": 1.43, "C9–C11": 1.45, "C11–C12": 1.52, "C12–C14": 1.53, "C12–C18": 1.54, "C11–C22": 1.44, "C6–C24": 1.43, "C22–C24": 1.46, "C26–C28": 1.47, "C28–C30": 1.43, "C30–C32": 1.51, "C32–C35": 1.53, "Ru1–C38": 2.1, "C26–C38": 1.47, "C35–C38": 1.52}, "bader_charge_e": -0.26, "bader_charges_e": {"Ru1": 0.26, "C2": 0.03, "C6": -0.07, "C7": -0.12, "C9": -0.11, "C11": -0.09, "C12": 0.08, "C14": -0.15, "C18": 0.02, "C22": -0.15, "C24": -0.12, "C26": -0.13, "C28": -0.17, "C30": -0.1, "C32": 0.05, "C35": 0.04, "C38": -0.16}, "work_function_eV": {"the_layer_alone": 5.87, "with_it": 4.43}, "wavenumbers_cm-1": "810i 56 93 95 108 116 124 158 161 169 196 202 211 213 223 238 252 262 273 279 300 319 332 337 380 402 412 440 500 503 511 520 555 566 573 646 672 673 725 742 795 804 821 828 832 841 854 864 874 882 889 896 928 942 959 970 975 997 1000 1010 1027 1033 1058 1091 1098 1102 1110 1122 1137 1150 1161 1188 1236 1237 1266 1280 1295 1309 1316 1326 1332 1341 1351 1361 1365 1379 1393 1399 1405 1422 1423 1433 1439 1443 1445 1672 2641 2881 2882 2911 2926 2933 2941 2956 2979 2981 2989 3001 3006 3014 3019 3022 3024 3027 3031 3038 3042", "to_the_nearest_spectators_Å": ["H8–O(l) 2.21", "H3–O(l) 2.29", "H29–O(l) 2.32"], "structure_Å": "Ru1 0.00 0.00 0.47; C2 4.61 -0.50 2.44; H3 5.58 -0.58 1.94; H4 4.19 -1.51 2.56; H5 4.78 -0.08 3.44; C6 3.66 0.43 1.71; C7 4.19 1.73 1.30; H8 5.28 1.87 1.40; C9 3.37 2.89 1.36; H10 3.87 3.87 1.42; C11 1.98 2.81 1.78; C12 1.30 4.02 2.42; H13 1.81 4.92 2.04; C14 -0.17 4.08 2.01; H15 -0.66 5.02 2.30; H16 -0.77 3.25 2.42; H17 -0.25 3.22 0.74; C18 1.47 3.99 3.95; H19 1.05 4.90 4.39; H20 0.97 3.12 4.39; H21 2.54 3.94 4.22; C22 1.41 1.51 2.01; H23 0.49 1.48 2.60; C24 2.26 0.32 2.01; H25 1.94 -0.54 2.60; C26 -2.28 -0.86 1.64; H27 -2.68 0.13 1.87; C28 -3.26 -1.95 1.84; H29 -4.27 -1.66 2.17; C30 -2.83 -3.27 2.15; H31 -3.59 -3.94 2.56; C32 -1.44 -3.47 2.71; H33 -1.51 -3.30 3.81; H34 -1.11 -4.51 2.59; C35 -0.41 -2.52 2.11; H36 0.55 -2.59 2.65; H37 -0.16 -2.90 1.09; C38 -0.89 -1.07 2.04; H39 -0.60 -0.48 2.93; Ru(s) -0.76 1.22 -1.62; Ru(s) 0.51 -1.22 -1.64; Ru(s) -2.07 -1.02 -0.73; Ru(s) 1.19 2.22 -0.17; Ru(s) 2.49 -0.20 -0.16; Ru(s) 3.77 2.06 -0.91; Ru(s) -0.03 4.64 -0.17; Ru(s) -4.54 -0.91 -0.06; Ru(s) -3.26 -3.32 0.00; O(l) 7.38 2.55 1.36; O(l) 6.68 -0.86 -0.05; O(l) -5.32 0.18 1.22"}}, "notes": ["In RPBE the reactant lies above the free molecule at this structure, so barriers and rates from that state mean little there."], "doubts": ["Some of these results are doubtful; see the notes after them."], "notes_on_the_results": {"doubts": ["Ru(cymene)(chd)* has a ring that lies on the surface, and holds its Ru by only one carbon, so it's well on the way to splitting.", "In rev-vdW-DF2 1 of 9 starts of Ru(cymene)(chd)* didn't stay as they were. The lowest of those became Ru(chd)* + cymene*, 0.35 eV above the given state, which may be short-lived.", "On PET-MAD 12 of 56 starts of Ru(cymene)(chd)* broke up, so it may split where it reaches the slab, as most of those starts put it in a ready hole in the layer. Its state is only the lowest that stayed whole.", "Ru(cymene)(chd)* on the clean face has a ring that lies on the slab, and holds its Ru by only one carbon, so it's well on the way to splitting."]}, "run_times": ["a search for a fragment's layers with the learned potential PET-MAD (140 atoms): 4,876 s on 16 vCPUs (AMD EPYC).", "anneals by molecular dynamics, and relaxations with a learned potential, and not DFT (110 atoms): 48 s on one shared H100.", "relaxations with a learned potential, and not DFT (110 atoms): 1 s on one shared H100.", "rev-vdW-DF2 relaxation of a slab in our DFT code, 5 runs (110 atoms): 116 to 383 s each on 16 vCPUs (AMD EPYC, Intel Xeon).", "rev-vdW-DF2 single point on a slab in our DFT code, with a search for lower electronic states, 4 runs (110 to 149 atoms): 81 to 1,042 s each on 16 vCPUs (AMD EPYC).", "a search for a fragment's poses with the learned potential PET-MAD (139 atoms): 2,611 s on 16 vCPUs (AMD EPYC).", "a search for a step's saddles with the learned potential PET-MAD, 4 runs (139 to 149 atoms): 1,181 to 2,830 s each on 16 vCPUs (AMD EPYC, Intel Xeon).", "a search for a fragment's poses among spectators with the learned potential PET-MAD (149 atoms): 2,792 s on 16 vCPUs (AMD EPYC).", "rev-vdW-DF2 search for a saddle and its ends in our DFT code, with the learned potential PET-MAD choosing the steps, 4 runs (149 atoms): 944 to 3,563 s each on 16 vCPUs (AMD EPYC, Intel Xeon).", "r²SCAN+rVV10 single point on a slab in our DFT code, with a search for lower electronic states, 2 runs (110 to 149 atoms): 335 to 407 s each on 16 vCPUs (AMD EPYC).", "optB88-vdW single point on a slab in our DFT code, with a search for lower electronic states, 2 runs (110 to 149 atoms): 96 to 238 s each on 16 vCPUs (AMD EPYC, Intel Xeon).", "RPBE single point on a slab in our DFT code, with a search for lower electronic states, 2 runs (110 to 149 atoms): 61 to 78 s each on 16 vCPUs (AMD EPYC).", "rev-vdW-DF2 force constants of an adsorbate by finite differences in our DFT code, 7 runs (149 atoms): 1,161 to 3,300 s each on 16 vCPUs (AMD EPYC, Intel Xeon)."]}